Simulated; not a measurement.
{"formula": "Mg2(O2)F5", "space_group": "Cmmm", "property": "magnetic ground state among collinear orders", "method": {"name": "r²SCAN", "program": "dft", "known_error": "On insulators without a U in our tests, it told rightly whether a magnet has a net moment or is an antiferromagnet in 124 of 135, missed measured ordered moments by 0.4 μB on average, and gave an order to 9 of 22 that really have none. Its competing phases and elements may have used any of our builds. Put on one zero, their energies agreed within 0.13 meV per atom in nine of ten, but about one magnetic run in fifty ended in another state."}, "notes": ["The moments are spins alone, and a site's is that within a sphere whose radius is about 0.4 of its atom's shortest bond.", "A label such as F3 counts that element's sites, in the structure's order."], "caution": "Some of these results are doubtful; see the notes after them.", "structure": {"cell": {"a": 3.917, "b": 12.561, "c": 4.015}, "sites": [["Mg", "4i", 0, 0.1541, 0], ["O", "4j", 0, 0.4545, 0.5], ["F", "2a", 0, 0, 0], ["F", "4i", 0, 0.3164, 0], ["F", "4j", 0, 0.145, 0.5]], "relaxed_in": "r²SCAN", "starting_structure": "a calculated one from the Alexandria database"}, "values": {"magnetic_order": "ferromagnetic", "kind_of_order_is_decided_in_this_method": false, "net_moment_μB_per_formula_unit": 1.0, "magnetisation_T": 0.12, "site_moments_μB": {"O": 0.29, "F3": -0.05}, "list_of_orders": [{"order": "parallel spins", "energy_meV_per_magnetic_atom": 0}, {"order": "spins opposed in none of the O–O pairs at 3.92 Å, none at 4.01 Å and all at 5.50 Å", "energy_meV_per_magnetic_atom": 0.0}, {"order": "spins opposed in none of the O–O pairs at 3.92 Å, all at 4.01 Å and all at 5.50 Å", "energy_meV_per_magnetic_atom": 0.1}, {"order": "spins opposed in none of the O–O pairs at 3.92 Å, all at 4.01 Å and none at 5.50 Å", "energy_meV_per_magnetic_atom": 0.2}]}, "ground_state": {"method": "r²SCAN", "program": "dft", "energy_above_hull_meV_per_atom": 50}, "notes_on_the_results": {"notes": ["By their coarse meshes of k-points, the list's energies can be several meV off.", "The crystal's relaxation began in space group C2/m with 9 atoms in the primitive cell, and ended within 0.03 Å of the higher symmetry of space group Cmmm.", "The magnetic order is undecided, since the lowest states are too close to rank with confidence. One of them has opposed spins and no net moment, and the values are for another.", "This is the lowest state found from seven collinear starts. The list's distances and energies, per O, are from rougher runs with fewer k-points, on the structure relaxed from parallel spins. With the two compared states relaxed and with the full k-points, the best other state lies within 0.1 meV per O of it. In the rougher runs, an opposed order at +0.5 meV per O has a gap in r²SCAN that is 0.14 eV wider than parallel spins'. The list leaves out further states, from +0.5 up.", "Where a spin is spread over several atoms, as here, the gap in r²SCAN was typically about half of HSE06's in our tests."]}}